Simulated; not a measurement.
{"formula": "Ba3In2O6", "space_group": "I4/mmm", "property": "point defect", "of": {"defect": "interstitial In"}, "method": {"name": "r²SCAN supercell at one k-point, searched from several starting structures in PBEsol, relaxed in VASP, given its energies by single points in our DFT code, corrected for its size, and set against HSE06's band edges", "program": "VASP 6.6.1 for the supercells' structures, with our DFT code for their energies, our DFT code for the band edges and the permittivity, and pydefect 0.10.1 for the correction", "known_error": "This sort of defect wasn't checked systematically, but donors' levels deeper than 0.1 eV were 0.4 eV from measured ones on average, and anion vacancies' 0.6 eV; formation energies were 0.5 eV off for Schottky and Frenkel pairs, nearly all in halides, and a like calculation of neutral oxygen vacancies was 0.8 eV off. All those tests but the oxygen vacancies' had VASP's energies for the supercells, and not our DFT code's. The cells weren't relaxed again in our DFT code, which would usually change the energies only slightly."}, "notes": ["Charges from +3 to +1 were calculated, in a supercell of 99 atoms whose images lie 12.6 Å apart. There, at one mean-value k-point, away from Γ, VASP relaxed eight defect structures with PBEsol, and then, with r²SCAN, the best at each charge that the defect held. A relaxation stops, often at its first step in the second functional, once it is predicted to gain under 4 meV more in the first or 8 meV in the second, and that gain is counted. One that runs out of steps may have up to 50 meV left. The size correction (after Kumagai and Oba) uses a static permittivity of 17 to 25 by axis.", "Only its likeliest places were calculated, so a lower one may have been missed. Only the nearest neighbours are listed, so longer bonds may be left out.", "The remaining notes are on the crystal's structure and ground state.", "The gap of an oxide of Zn, Cd, In or tetravalent Sn in r²SCAN is often half the real one."], "caution": "Some of these results are doubtful; see the notes after them.", "structure": {"cell": {"a": 4.203, "c": 21.653}, "sites": [["Ba", "2a", 0, 0, 0], ["Ba", "4e", 0, 0, 0.1831], ["In", "4e", 0, 0, 0.3977], ["O", "4e", 0, 0, 0.3016], ["O", "8g", 0, 0.5, 0.084]], "relaxed_in": "r²SCAN", "starting_structure": "a measured one from the Crystallography Open Database"}, "values": {"host_band_gap_eV": 2.1, "stable_charges": [3, 2, 1, 0], "further_charges_may_be_stable": true, "transition_levels": [{"charges": "+3/+2", "above_valence_band_eV": 2.0, "below_conduction_band_eV": 0.09, "kind": "shallow donor"}, {"charges": "+2/+1", "above_valence_band_eV": 2.05, "below_conduction_band_eV": 0.04, "kind": "shallow donor"}, {"charges": "+1/0", "above_valence_band_eV": 2.09, "below_conduction_band_eV": 0.01, "kind": "shallow donor"}], "formation_energy_with_fermi_level_at_valence_band_top_eV": {"+3": -3.28, "+2": -1.28, "+1": 0.77, "0": 2.86}, "formation_energy_with_fermi_level_in_mid_gap_eV": -0.14, "growth_for_these_energies": {"favours_the_defect": "most", "chemical_potentials_from_elements_at_0_K_eV": {"In": -0.01}, "in_equilibrium_with": ["solid Ba₂In₂O₅ from the Materials Project", "solid BaIn₇ (structure by analogy)"]}, "opposite_growth": {"chemical_potentials_from_elements_at_0_K_eV": {"In": -3.35}, "in_equilibrium_with": ["O₂ gas at 1000 K and 1 bar", "solid BaO from the Materials Project"], "adds_to_formation_energy_eV": 3.34}}, "ground_state": {"method": "r²SCAN", "program": "our DFT code", "energy_above_hull_meV_per_atom": 0, "magnetic_order": "none"}, "notes_on_the_results": {"notes": ["Aligned by the mean electrostatic potential, HSE06's valence-band top lies 0.57 eV below r²SCAN's, and its conduction-band bottom 0.19 eV above r²SCAN's, whose gap is 1.33 eV with the supercell's settings. Unless it is said below, a deep level stays put while those edges move, so its depth changes by that edge's shift.", "The formation energies and levels are from single points in our DFT code with r²SCAN, at the same k-point, on the structures that VASP relaxed: the perfect cell's and the defect's at charges of +3, +2 and +1. The elements' energies are our DFT code's too, as the chemical potentials are. The structures, the spins, the orbitals that decide which states count and the band masses are VASP's. So are r²SCAN's own gap and band edges above.", "The level (+3/+2) is shallow: no deeper state of its electron was found by a search that began in PBEsol, and a hydrogen-like model with a calculated band mass of 0.37 free-electron masses binds it by roughly 0.094 eV. The level (+2/+1) is shallow: no deeper state of its electron was found by a search that began in PBEsol, and a hydrogen-like model with a calculated band mass of 0.37 free-electron masses binds it by roughly 0.042 eV. The level (+1/0) is shallow: no supercell had that charge, and a hydrogen-like model with a calculated band mass of 0.37 free-electron masses binds it by roughly 0.01 eV.", "At a charge of +3, it has 4 O at 2.08 Å.", "At a charge of +1 it or the atoms near it can rearrange, but the best such structure that was found misses being stable by 0.77 eV where it comes nearest: it has 4 O at 2.26 Å and 2 In at 2.60 Å.", "From its element at 0 K, whatever else that would form, it costs 0.01 eV less.", "No run was made at a charge of 0, so a deeper state there isn't ruled out. No run was made at a negative charge, since the search stops where PBEsol shows no level of the defect's own for more electrons, so such a state isn't ruled out.", "O₂ is taken as no richer than at 1000 K and 1 bar, and all else is at 0 K. With the Fermi level less than 1.09 eV above the valence-band top its energy is below zero, so it would form until it had pushed the Fermi level back."]}, "run_times": {"this_property": ["Our DFT code, r²SCAN single point, 5 runs: from 6 s (11 atoms, 64 k-points) to 3.2 min (100 atoms, 1 k-point, spin-polarised, charged cell) on 4 vCPUs, summing to 6.7 min.", "Our DFT code, HSE06 single point with band energies (11 atoms, 147 k-points, bands at 2 k-points): 84 s on 16 vCPUs (AMD EPYC).", "Our DFT code, r²SCAN single point with band energies (11 atoms, 147 k-points, bands at 4 k-points): 22 s on 4 vCPUs (Intel Xeon).", "Our DFT code, r²SCAN DFPT Γ-point phonons, permittivity and Born charges with their ground state (11 atoms, 100 k-points, further k-points of its own for the field's response): 35 s on 16 vCPUs (AMD EPYC).", "pydefect, finite-size charge corrections, 14 runs: 2 to 3 s each on 4 vCPUs, summing to 36 s.", "Its runs, timed or not, include those on the perfect crystal, and any on an element, but not those behind its hull of competing phases."]}}